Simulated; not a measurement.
{"formula": "Rb12KO7", "space_group": "R-3", "property": "relaxed structure and formation energy", "method": {"name": "r²SCAN+rVV10", "program": "dft", "known_error": "On compounds with a large volume per atom in our tests, it missed measured formation enthalpies by 0.06 eV per atom and volumes by 1.7% on average. Its competing phases and elements may have used any of our builds. Put on one zero, their energies agreed within 0.13 meV per atom in nine of ten, but about one magnetic run in fifty ended in another state."}, "notes": ["DFT took every step of the relaxation. No distortion of lower symmetry was looked for, except any that an order of spins or orbitals brings, so the crystal may be unstable against one.", "The hull is built from a list of measured and predicted phases of these elements, in the same method. Most of those were relaxed by a learned potential and then loosely by DFT, which in a few left the potential's cell as it was.", "The states at the Fermi level are averaged over about 0.1 eV.", "A label such as Rb1 counts that element's sites, in the structure's order.", "The formation energy is relative to bcc Rb, bcc K and O₂ molecules.", "Our list of phases has no other structure of this formula, so none was compared."], "caution": "Some of these results are doubtful; see the notes after them.", "structure": {"cell": {"a": 14.35, "c": 9.962}, "sites": [["Rb", "18f", 0.0318, 0.1562, 0.3222], ["Rb", "18f", 0.0335, 0.5581, 0.6653], ["K", "3a", 0, 0, 0], ["O", "3b", 0, 0, 0.5], ["O", "18f", 0.0306, 0.188, 0.8229]], "relaxed_in": "r²SCAN+rVV10", "before_relaxation": {"source": "a calculated one from the Alexandria database", "space_group": "R-3", "cell": {"a": 14.884, "c": 10.194}, "sites": [["Rb", "18f", 0.0348, 0.1527, 0.3211], ["Rb", "18f", 0.0388, 0.5734, 0.6544], ["K", "3a", 0, 0, 0], ["O", "3b", 0, 0, 0.5], ["O", "18f", 0.0344, 0.1882, 0.8236]]}}, "values": {"formation_energy_eV_per_atom": -1.018, "energy_above_hull_meV_per_atom": 119, "cohesive_energy_eV_per_atom": 2.56, "band_gap_eV": 0.0, "states_at_fermi_level_per_eV_per_atom": 0.5, "unenhanced_sommerfeld_coefficient_mJ_per_K2_per_mol_of_atoms": 1.17, "density_g_per_cm3": 3.3, "volume_Å3_per_atom": 29.61, "magnetic_order": "ferromagnetic", "kind_of_order_is_decided_in_this_method": false, "net_moment_μB_per_formula_unit": 1.0, "dimensions_of_bonding": 3, "is_polar": false, "nearest_neighbours_Å": {"Rb–O": 2.66, "K–O": 3.07}, "neighbours": {"Rb1": "3 O (1 at 2.66, 1 at 2.71 and 1 at 2.80 Å) [RbO₃, with angles of 96, 99 and 105°]", "Rb2": "3 O (2 at 2.69 and 1 at 2.72 Å) [RbO₃, with angles of 97, 107 and 150°]", "K": "6 O at 3.07 Å [KO₆ octahedron]", "O1": "6 Rb at 2.71 Å", "O2": "5 Rb at 2.66 to 2.80 Å and 1 K at 3.07 Å"}, "shortest_distances_of_other_pairs_Å": {"Rb–Rb": 3.55, "Rb–K": 3.77}, "lowest_mixture_of_other_formulas": [{"formula": "Rb2O", "space_group": "Fm-3m", "share_of_atoms": 0.75, "formation_energy_eV_per_atom": -1.123, "structure_is_from": "the Materials Project"}, {"formula": "RbKO", "space_group": "Pnma", "share_of_atoms": 0.15, "formation_energy_eV_per_atom": -1.174, "structure_is_by_analogy": true}, {"formula": "Rb2O2", "space_group": "Immm", "share_of_atoms": 0.1, "formation_energy_eV_per_atom": -1.185, "structure_is_from": "the Materials Project"}], "energy_above_that_mixture_meV_per_atom": 119, "lower_form_from_a_second_start": {"space_group": "R-3", "cell": {"a": 12.546, "c": 11.094}, "sites": [["Rb", "18f", 0.0464, 0.1884, 0.3595], ["Rb", "18f", 0.0738, 0.6246, 0.5835], ["K", "3a", 0, 0, 0], ["O", "3b", 0, 0, 0.5], ["O", "18f", -0.0382, 0.1805, 0.8437]]}}, "notes_on_the_results": {"notes": ["Started from a learned potential's guess instead, DFT relaxes the crystal into another form, with space group R-3 and 25.21 Å³ per atom, which is 13 meV per atom lower, and which the energy above the hull doesn't count. That form is ferromagnetic, with moments of up to 0.18 μB within atomic spheres.", "Neighbours in that form: Rb1 has 3 O (1 at 2.64, 1 at 2.72 and 1 at 3.29 Å, the nearest two 117° apart) [RbO₃, with angles of 111, 113 and 117°; 1 more O at 3.84 Å]. Rb2 has 4 O at 2.70 to 2.96 Å [RbO₄, with angles of 97 to 123°]. K has 6 O at 3.07 Å [KO₆ octahedron]. O1 has 6 Rb at 2.64 Å. O2 has 6 Rb at 2.70 to 3.29 Å and 1 K at 3.07 Å. The shortest Rb–K distance is 3.16 Å and Rb–Rb 3.29 Å.", "The other values and the later notes are of the crystal, and not of that form.", "The magnetic order is undecided, since the lowest states are too close to rank with confidence. DFT often gives a metal weak moments that the real one lacks, so this one's may not be real.", "Its Fermi level lies less than 0.1 eV below a gap of about 0.4 eV, with 1 hole between them for every 20 atoms. The crystal's carriers and moments are those of holes in its anions' p bands. A functional without exact exchange spreads such holes too far, and so can a hybrid on the same symmetric structure. A real crystal would probably trap them, on single anions or in bonds between two, and not be a magnetic metal."]}, "run_times": {"relaxation_and_ground_state": ["The learned potential PET-MAD, first guess at the structure, which DFT may not use (20 atoms): 10 s on 4 vCPUs (AMD EPYC).", "r²SCAN+rVV10 single point, 30 runs: from 7 s (20 atoms, 4×4×4 k-mesh, light settings) to 7.9 min (40 atoms, 108 k-points, spin-polarised) on 16 vCPUs, summing to 26 min.", "r²SCAN+rVV10 relaxation, 4 runs (20 atoms, spin-polarised): from 17 s (3×3×3 k-mesh, 6 steps) to 2.3 min (80 k-points, 22 steps) on 16 vCPUs (Intel Xeon), summing to 3.5 min.", "r²SCAN+rVV10 single point with band energies, 2 runs (20 atoms, 6×6×6 k-mesh, spin-polarised): 58 s (bands at 26 k-points) and 77 s (bands at 89 k-points) on 16 vCPUs (Intel Xeon).", "Together these used 8.5 vCPU-hours."]}}